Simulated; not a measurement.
{"formula": "AgBiCr4O14", "space_group": "I4", "property": "surface energy and band edges", "of": {"face": "(1 0 1)", "terminations": ["O, with Cr at 1.60 Å beneath it as cut", "O, with Ag at 0.19 Å, O at 0.45 Å, Cr at 1.13 Å, O at 1.30 Å and O at 1.98 Å beneath it as cut"]}, "method": {"name": "r²SCAN on a slab", "program": "dft"}, "notes": ["The cut isn't flat, but goes round some atoms.", "The cut breaks 8.0 Ag–O (2.39 to 2.66 Å) and 4.0 Bi–O (2.38 to 2.44 Å) bonds per nm², for the two new faces together.", "The slab's two sides differ, so its energy and stress are their means, and any pair of numbers is in the order of the terminations.", "The slab is bare and stoichiometric. A learned potential (PET-OMat) chose its cut.", "The values leave out spin–orbit coupling.", "The remaining notes are on the crystal's structure and ground state.", "With spin–orbit coupling a gap in r²SCAN is usually too narrow, so it needn't be nearer the real one than the gap without."], "caution": "Some of these results are doubtful; see the notes after them.", "structure": {"cell": {"a": 8.537, "c": 8.056}, "sites": [["Ag", "2a", 0, 0, -0.0075], ["Bi", "2a", 0, 0, 0.4107], ["Cr", "8c", 0.1205, 0.3379, 0.7104], ["O", "4b", 0, 0.5, 0.1861], ["O", "8c", 0.0724, 0.246, 0.8743], ["O", "8c", 0.0991, 0.2256, 0.5491], ["O", "8c", 0.1031, 0.8015, 0.2227]], "relaxed_in": "r²SCAN", "starting_structure": "a measured one from the Crystallography Open Database", "slab": {"atoms": 60, "thickness_A": 17.6, "surface_cell": {"a": 7.26, "b": 7.26, "gamma": 107.9}}}, "values": {"mean_surface_energy_J_per_m2": null, "ionisation_energy_eV": null, "electron_affinity_eV": null}, "ground_state": {"method": "r²SCAN", "program": "dft", "energy_above_hull_meV_per_atom": 0, "magnetic_order": "none"}, "notes_on_the_results": {"notes": ["As cut, the slab seems to have an electric field inside, from a polar cut or from charge that passes between its sides, and it wasn't relaxed. Another termination of this face needn't have one. Such a field tilts a slab's levels, and makes its energy depend on its thickness. So its figures are unreliable, and none is given as a value.", "The remaining notes are on the crystal's structure and ground state.", "Without spin–orbit coupling, a wide gap in r²SCAN of an oxide of Bi is typically within about 10% of the measured edge of absorption."], "on_the_method": {"known_error": "None applies, since it gives no value."}}, "run_times": {"this_property": ["The learned potential PET-OMat, first guess at the structure, which DFT may not use (20 atoms): 11 s on 4 vCPUs (AMD EPYC).", "The learned potential PET-OMat, screening and relaxations of candidate slabs, 4 runs (at most 128 atoms): from 3.7 min (1 face) to 14 min (13 faces) on 16 vCPUs, summing to 26 min.", "r²SCAN single point, 12 runs: from 24 s (60 atoms, 4 k-points, cell with vacuum) to 4.1 min (60 atoms, 64 k-points, cell with vacuum) on 16 vCPUs (AMD EPYC), summing to 17 min.", "r²SCAN single point, 4 runs (20 atoms): from 16 s (54 k-points) to 35 s (45 k-points) on 4 vCPUs (AMD EPYC), summing to 94 s.", "r²SCAN relaxation in a fixed cell, 4 runs (cell with vacuum): from 69 s (60 atoms, 4 k-points, 10 steps) to 4.0 min (120 atoms, 6 k-points, 10 steps) on 16 vCPUs (AMD EPYC), summing to 9.3 min.", "r²SCAN single point with band energies, 2 runs (cell with vacuum): 2.8 min (100 atoms, 9 k-points, bands at 16 k-points) and 3.4 min (120 atoms, 6 k-points, bands at 17 k-points) on 16 vCPUs (AMD EPYC).", "r²SCAN single point with band energies, 2 runs (20 atoms, bands at 1 k-point): 12 s (32 k-points) and 12 s (3×3×3 k-mesh) on 4 vCPUs (AMD EPYC).", "HSE06 single point with band energies (20 atoms, 32 k-points, bands at 2 k-points): 37 s on 16 vCPUs (AMD EPYC).", "HSE06 single point (60 atoms, 4 k-points, cell with vacuum): 26 min on 16 vCPUs (AMD EPYC).", "Together these used 23 vCPU-hours.", "These runs were for 4 cuts of its faces together."]}}